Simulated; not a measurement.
{"formula": "FeSnF4", "space_group": "C2/c", "property": "band gap and magnetic moments under pressure", "method": {"name": "r²SCAN+U (U = 2.5 eV on Fe), from cells of slightly less and more volume with the shape and atoms relaxed, at 0 K", "program": "dft", "known_error": "In our tests of r²SCAN on nine mostly stiff crystals without moments, the gap's dE/d ln V was on average 1.0 eV from the measured one and its dE/dP 7 meV per GPa, though a soft crystal's error per GPa can be many times that, and those tests say nothing of a magnet's slopes."}, "notes": ["The slopes leave out spin–orbit coupling, which can change them.", "The remaining notes are on the crystal's structure and ground state.", "In our tests on five chlorides and bromides, the gap in r²SCAN with a U was up to 1.5 eV too narrow. We have tested no fluoride, whose gap may be several eV too narrow.", "r²SCAN+U can choose the wrong magnetic order, or give one to a crystal that really has none."], "caution": "Some of these results are doubtful; see the notes after them.", "structure": {"cell": {"a": 12.819, "b": 4.864, "c": 5.625, "beta": 102.21}, "sites": [["Fe", "4c", 0.25, 0.25, 0], ["Sn", "4e", 0, 0.2439, 0.25], ["F", "8f", 0.0895, 0.4271, 0.9516], ["F", "8f", 0.1924, 0.0549, 0.2774]], "relaxed_in": "r²SCAN+U (U = 2.5 eV on Fe)", "starting_structure": "a calculated one from the Alexandria database"}, "values": {"gap_slope_with_pressure_meV_per_GPa": -114, "gap_slope_with_log_volume_eV": 5.35, "least_direct_gap_slope_with_log_volume_eV": 5.35, "log_moment_slope_with_log_volume": 0.01, "hydrostatic_bulk_modulus_GPa": 46.9}, "ground_state": {"method": "r²SCAN+U", "program": "dft", "energy_above_hull_meV_per_atom": 24, "band_gap_eV": 1.97, "band_gap_with_spin_orbit_eV": 1.95, "magnetic_order": "antiferromagnetic"}, "notes_on_the_results": {"notes": ["With 2% less and more volume (steps of 0.02 in ln V), and the shape and atoms relaxed, in the same magnetic order, the pressure changes by +0.97 and −0.90 GPa, which is a bulk modulus of 46.9 GPa. Each 1% of volume changes a by 0.16%, b by 0.59% and c by 0.30%, and the angles too.", "The r²SCAN+U gap changes by −108 meV when squeezed and by +106 meV when stretched, so dE/d ln V is 5.35 eV and dE/dP is −114.0 meV per GPa.", "The gap stays direct, so the least direct gap has nearly the same slope.", "The integral of the spin density's size, which is 0.65 μB per atom, changes by −0.02% when squeezed and by +0.02% when stretched, so d ln m/d ln V is 0.01.", "Its elastic constants didn't settle whether the structure is mechanically stable, and these results are for it with its symmetry kept.", "The remaining notes are on the crystal's structure and ground state.", "The crystal's relaxation moved far from the starting structure.", "The crystal's relaxation began in space group Cc with 12 atoms in the primitive cell, and ended within 0.03 Å of the higher symmetry of space group C2/c.", "Another structure of this formula, one from Alexandria in space group P-1, lies 5 meV per atom below the crystal."]}, "run_times": {"this_property": ["r²SCAN+U relaxation in a fixed cell, 7 runs (24 atoms, 120 k-points, spin-polarised): from 43 s (1 step) to 8.0 min (5 steps) on 16 vCPUs (Intel Xeon), summing to 21 min.", "r²SCAN+U single point with band energies, 3 runs (24 atoms, 120 k-points, bands at 54 k-points, spin-polarised): 23 to 65 s each on 16 vCPUs, summing to 2.2 min.", "Together these used 6.1 vCPU-hours."]}}